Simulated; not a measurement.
{"formula": "YAu6Ga", "space_group": "C2/m", "property": "Mössbauer parameters", "of": {"nucleus": "197Au"}, "method": {"name": "r²SCAN", "program": "dft", "known_error": "Those of linear gold(I) were 11 to 38% too small, and those of square-planar gold(III) up to 1.9 mm/s off, most of all where the measured one is near zero."}, "notes": ["Spin–orbit coupling is left out, which can move the gradients at and beside Au. In our tests it moved some heavy elements' by next to nothing, and Bi's in Bi₂Se₃ by over half."], "values": {"sites": {"Au1": {"isomer_shift_mm_per_s": null, "quadrupole_splitting_mm_per_s": 1.31, "Vzz_1e21_V_per_m2": 12.2, "asymmetry": 0.22, "Vzz_axis": "towards a neighbouring Y"}, "Au2": {"isomer_shift_mm_per_s": null, "quadrupole_splitting_mm_per_s": 0.45, "Vzz_1e21_V_per_m2": 4.19, "asymmetry": 0.13, "Vzz_axis": "along a"}, "Au3": {"isomer_shift_mm_per_s": null, "quadrupole_splitting_mm_per_s": -0.82, "Vzz_1e21_V_per_m2": -7.27, "asymmetry": 0.62, "Vzz_axis": "at 89° to its shortest bond (to Ga)"}}}, "structure": {"cell": {"a": 9.372, "b": 4.36, "c": 7.831, "beta": 112.47}, "sites": [["Y", "2a", 0, 0, 0], ["Au", "4i", 0.2207, 0, 0.3784], ["Au", "4i", 0.2602, 0, 0.8654], ["Au", "4i", 0.4798, 0, 0.2692], ["Ga", "2c", 0, 0, 0.5]], "relaxed_in": "r²SCAN", "starting_structure": "a calculated one from the Alexandria database"}, "ground_state": {"method": "r²SCAN", "program": "dft", "energy_above_hull_meV_per_atom": 54, "magnetic_order": "none"}, "notes_on_the_results": {"notes": ["The parameters are for atoms at rest. Velocities are for the γ ray of 77.3 keV. The splitting has the sign of eQVzz, for the ground level's tabulated quadrupole moment Q of +547 mb (Stone, IAEA, INDC(NDS)-0833, 2021). A site's number counts its element's sites in the structure's order.", "At Au1 the isomer shift comes out as +1.34 mm/s.", "At Au2 the isomer shift comes out as +2.27 mm/s.", "At Au3 the isomer shift comes out as +1.28 mm/s.", "By Löwdin's projections in the DFT code, Au1's d orbitals hold 9.68 electrons, and dxy + dx²−y² − (dxz + dyz)/2 − dz² is +0.01, with z along the axis of Vzz; Au2's d orbitals hold 9.68 electrons, and dxy + dx²−y² − (dxz + dyz)/2 − dz² is +0.02, with z along the axis of Vzz; Au3's d orbitals hold 9.69 electrons, and dxy + dx²−y² − (dxz + dyz)/2 − dz² is −0.03, with z along the axis of Vzz. These counts move charge from anions to cations, so they compare only between sites with like neighbours, and to about 0.03 electron. A positive imbalance makes Vzz more positive, but uneven p orbitals, which aren't counted, often outweigh it.", "The isomer shift is against a source in Pt, from the density at the nucleus by a straight line that is fitted to the measured shifts of 12 sites. It misses those by nearly a fifth of their range, so the shift isn't given as a value."]}, "run_times": {"this_property": ["r²SCAN single point with electric field gradients (8 atoms, 2,800 k-points): 38 s on 16 vCPUs (Intel Xeon).", "r²SCAN single point with electric field gradients on a coarser k-mesh as a check (8 atoms, 1,536 k-points): 70 s on 4 vCPUs (Intel Xeon).", "r²SCAN single point (8 atoms, 675 k-points): 17 s on 16 vCPUs (AMD EPYC).", "Together these used 19 vCPU-minutes."]}}